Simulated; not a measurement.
{"film": "TiSi2", "face": "C49-TiSi₂(021)", "precursor": "Ti(CH3)Cl3", "co_reactants": ["Si2H6"], "about": "A calculated cycle of thermal atomic layer deposition (ALD), in growth on one face of the film itself, so it says nothing of nucleation on another material. Its values are calculated, and use a measurement only where they say so. The precursor and the process may never have been tried, and volatility wasn't calculated. * marks an adsorbed species, (g) a gas and (s) a solid. Formulas show which atoms are joined, and no multiple bonds.", "caveat": "In rev-vdW-DF2's tests of this slab with Cl, CO and an adatom, a finer k-mesh than the energies' moved an energy of adsorption by up to 0.010 eV (0.7%), a wider cell (where the site was the same) by 0.01 eV (0.8%), and more held layers by 0.04 eV (3.3%), where the percentages are of those energies' mean size. By rev-vdW-DF2's static energies this ending would take up more Si even at the film's Si-poor limit, so a lone fragment here binds to a face that would probably be partly covered. The solid TiSi2 of a cycle's reactions is the usual form, against which this one's static energy is -0.015 eV an atom in rev-vdW-DF2. The film is taken to be this form of the crystal, though it may grow in another, or be amorphous.", "series": ["Thermal ALD on C49-TiSi₂(021) with Si2H6, in which the metal's precursor changes", "Thermal ALD on C49-TiSi₂(021) from Ti(CH3)Cl3, in which the co-reactant changes", "Thermal ALD from Ti(CH3)Cl3 and Si2H6, in which the film or its face changes"], "conditions": "Ti(CH3)Cl3 at 10 Pa for 2 s, then Si2H6 at 100 Pa for 10 s, each followed by 5 s in vacuum.", "method": {"slab": "The slab was cut from the crystal at rev-vdW-DF2's lattice (a = 3.537, b = 13.585, c = 3.572 Å), and is 8.6 Å thick, with its lowest 56% of atoms held and Si outermost. In rev-vdW-DF2 it had the lowest surface energy, by only 0.1%, of 34 endings of 9 low-index faces that aren't polar, each in its smallest cell, at chemical potentials midway between those of the film's equilibria with its two neighbouring solids.", "dft": "Plane-wave PAW DFT in our DFT code. Each adsorbed fragment and each step was calculated alone on a slab about 11 to 14 Å wide. Learned potentials proposed poses and paths, and rev-vdW-DF2 gave the structures and the adsorbates' harmonic vibrations. r²SCAN+rVV10, optB88-vdW and RPBE are single points on those. optB88-vdW is close kin to rev-vdW-DF2, so their agreement shows little. RPBE has no dispersion, and can leave a molecule unbound on those structures, which acts as a false barrier to its landing, so its kinetics means little for bulky precursors.", "network": "The steps were listed by rule: the loss of each ligand, the scissions of small fragments, chosen transfers of H and of ligands, and the ways to volatile products. A step outside that list may be faster. A metal complex or silane that any of our cycles doses is taken only in the pose in which it lands, even where a step makes it on the face. Some have a form that is lower by 0.2 to about 2 eV, so such a step can be far too slow. No step here joins C* to C2*, which can matter. ", "rates": "Harmonic transition-state theory, on the adsorbates' own modes less a saddle's lowest, with those under 50 cm⁻¹ raised to that, and ideal gases with their full entropy. There's no tunnelling, and equivalent paths count once. Diffusion and a molecule's landing in its adsorbed state are assumed to have no barrier. An atom joins or leaves a solid, with no barrier, as a bare adatom. On a flat face a lone one usually lies well above the solid, so the last ligand may leave more easily at a real step or island. A metal atom can also do so with one of the face's O, as at a kink, and in a further run with one halogen. Either can give etching, which may or may not be real. Where DFT's layers of a compound film's own elements, or of Al or Zn, gather into islands, atoms also pass straight between those and the solids, which can speed etching as well as growth, though a step's values are a lone adatom's. Other atoms first have to leave theirs.", "simulation": "Our own mean-field rate equations, with 15 sites a nm² and nothing fitted to measurements, ran from the clean face for up to 100 cycles. Residues can go on building up for thousands, so even a growth that isn't marked as still changing may later fall, or stop. By-products never return, one with a metal, Si or B but no C or H leaves no faster than its vapour pressure in that functional allows (where it isn't also a reactant, and the calculated solids and 100 Pa of O2 can make it up; RPBE's is often many powers of ten above the others', and can give false etching), and the face keeps its structure. In a cycle, residues stay on top and block the face, and a solid that their chemical potentials favour is only noted. The precursor was also run by itself, on the steps that all its cycles on this face share, and once more with its metal's carbides, nitrides, oxides and phosphides free to grow and one atomic layer of the film within reach. Any carbon of its own can also become graphite, with no barrier, in a third such run, and in no other. In those three its own O, and its N except on a nitride, are crowded as its other fragments are. No other solid has a surface of its own, so the model can miss the growth of an oxide that ends a real window. The cycles ended sooner only where they repeated exactly, or were very slow to integrate. Any others are marked as still changing if their deposit varied by over 5% plus 0.005 atoms a nm² in the last 30, unless they swing. A swing's mean can depend on the time steps. The metal and each calculated compound of the film's two elements can grow, with no barrier to nucleation or to mixing, though a bare metal atom reaches a compound only through its pure solid, and one atomic layer of the earlier film can react in each cycle, or in the whole of a reactant's run by itself. Many windows rest on that depth. Si or B that nothing takes up stays adsorbed, so its dose limits itself by assumption. Bare foreign adatoms that are under 1e-20 a site name no solid, unless the face also holds islands of them, or bare carbon chains.", "crowding": "A fragment's binding weakens as in DFT's layers of it, or of one with the same two or more atoms other than H, and steeply beyond the densest, which a small cell can make too sharp for a large ligand. Any other, and NH3, is raised by the layer's spreading pressure times its van der Waals footprint, and if it's volatile by at most its binding. Any attraction in DFT's layers is left out, unless single atoms gather into islands. A gas with a calculated vapour pressure counts as volatile above 1e-4 Pa, a sharp switch that can itself start or stop the growth. Only this cycle's own layers lend their curves, so another cycle on this face may crowd the same fragment differently. A molecule that may lie on top of the layer takes almost no room, so one that evaporates slowly can pile up past a layer. A metal complex's saddle is raised as its reactants are, and any other by the mean of its two sides. There are no hydrogen bonds between unlike species, so NH3 and H2O are hindered too much. In 5678 of our rev-vdW-DF2 calculations of a fragment or a saddle in a layer of another, made after this rule was chosen, the mean rise was 0.52 eV, and 0.80 eV by this rule, whose mean error was 0.50 eV (77% of the rises' mean size). 40% of those layers were of O, CO, Cl or F, and 75% on pure metals. A full layer can jam, since a step's products need their whole size in it, which can give a false lack of growth. Growth can be very sensitive to those sizes: making one residue 7% smaller cut one cycle's a hundredfold, and giving fragments that differ only in H their own sizes, in place of one, moved some onsets by over 200 K, in several functionals alike. The model also assumes that H crowds only H, that bare metal atoms crowd only each other, that a co-reactant's own O, N, halogen, Si, B, Al or Zn species crowd only each other (but for O beside a halide or oxide precursor), and that all the rest crowd each other. In DFT's layers those groups do crowd each other. The assumption stands in for a real layer's defects and for reactions on top of it, so the groups' amounts can add up to more than a real face holds. One further run has a single group."}, "checks_against_measurements": ["This model missed our pass mark against published processes (70% of each outcome right, and temperatures within 50 K, better than guessing their median and 75% in order). So did an earlier version, whose cases guided its changes. It ran at its own doses, on flat faces, and is fitted to no case, but wasn't built blind to any. Growth counted, self-limited or not, at any temperature that the paper tried, unless one foreign solid stayed favoured. The figures are rev-vdW-DF2's. Its new cases are too few for a pass. Of 6 processes that grew the metal, it grew it in 3, but all of those are just old cases with one more dose. In 6 that grew an oxide or a nitride, it grew no metal, but nothing else either. For 7 precursors, its temperatures of decomposition were a mean 219 K from the published ones (42% of the absolute temperature; +162 K with its sign), or 120 K (23%; +40 K) if their carbon can become graphite, against 85 K for guessing their median. Many of the published ones are only upper bounds, and one is disputed. On the old cases, which are no test of the changes, it grew the metal in 19 of the 24 that did (RPBE in 4, and rev-vdW-DF2 in 2 if every adsorbate crowds every other), and wrongly in 3 of the 11 that didn't. It was off by 78 K (16%; +58 K) in 18 lowest reported temperatures of growth, against 47 K for guessing, and by 267 K (50%; +255 K) in 8 of decomposition, or 126 K (24%; +37 K) with graphite, against 86 K. Temperatures outside 50 to 650 °C count as those ends, and without graphite 9 of the 15 precursors didn't decompose below 650 °C. Most of the processes that grew the metal burn the ligands of Ru, Rh or Ir, and none confirms the model's growth from a chloride, or of a silicide or an aluminide.", "The model also missed our pass mark on published processes for Co, Cu, Ni, Pt, W and four nitrides, with no silicide or aluminide among them. They were listed beforehand, but the model was then changed after runs on closely related cycles, and a few weren't calculated. In rev-vdW-DF2 it grew the metal in 13 of 15 that did (7 if every adsorbate crowds every other, and 4 in RPBE), though two of those were only a Cu precursor's own decomposition. The count stayed at 13 until more of nitrogen's steps were added, which made it 14, but that came after these results had been seen, so the gain is no test. It grew the metal in just 2 of 12 more that had been set aside as poorer tests. It grew a conducting nitride in 2 of 10 that did, and only from 450 °C. Of 28 that gave an oxide, another nitride or nothing, it wrongly grew the conductor in 11 (4 with that crowding), and nothing in 14. With O₂ or O₃ as the only co-reactant, all 12 processes of Co, Cu, Ni and W really gave oxides, but it gave the metal in 7. It was off by a mean 122 K (23% of the absolute temperature; +89 K with its sign) in 11 lowest reported temperatures of growth, most of all on the nitrides, against 79 K for guessing their median. In 11 temperatures of decomposition, many only bounds and none on Cu or Ni, it was off by 264 K (51%; +264 K), or 135 K (26%; +84 K) with graphite, against 66 K. Those figures count as 650 °C the 2 that didn't grow below that, and the 7 that didn't decompose (1 with graphite).", "Against the tabulated enthalpies of 26 whole reactions of 12 precursors (halides, carbonyls and RuO₄), for each molecule of precursor, the mean absolute error was 1.57 eV (47% of the mean size) in rev-vdW-DF2, 1.59 (47%) in r²SCAN+rVV10, 1.94 (57%) in optB88-vdW and 1.76 (52%) in RPBE. Every one was too far uphill in every method, so the methods' spread doesn't show this error. VASP repeated three of them in all but RPBE, and was a further 0.05 to 0.36 eV uphill (2% to 13% of the error). In rev-vdW-DF2, 93 differences between them of over 0.3 eV (5.1 on average) were 15% off, and 95% had the right sign. So rev-vdW-DF2 missed our pass mark (0.5 eV and 15%). For 3 that burn two precursors' ligands, the mean absolute error was 5.53 eV (8.9% of the mean size) in rev-vdW-DF2, 4.46 (7.1%) in r²SCAN+rVV10, 5.67 (9.1%) in optB88-vdW and 4.88 (7.8%) in RPBE. So rev-vdW-DF2 missed our pass mark (the same).", "Against 15 barriers of small molecules on Ru, Rh, Ir and NiAl, derived from measurements (three are those of functionals that match molecular beams, one of them RPBE), the mean absolute error was 0.41 eV (46% of the mean size) in rev-vdW-DF2, 0.50 (55%) in r²SCAN+rVV10, 0.35 (39%) in optB88-vdW and 0.16 (18%) in RPBE. On average rev-vdW-DF2 put the 7 from the gas 0.56 eV (77%) too low, the 5 splittings on the surface 0.29 eV (31%) too low and the 3 recombinations 0.28 eV (22%) too high. In rev-vdW-DF2, 29 differences between them of over 0.2 eV (0.87 on average) were 58% off, and 86% had the right sign. So rev-vdW-DF2 missed our pass mark (0.2 eV and 25%, with differences under 50% off and 85% right in sign). RPBE met it. Trends between faces are barely tested. No measured case had a halogen, a precursor or a large ligand, or was on Mo or a silicide.", "Against 9 binding energies of H, O and small molecules on Ru, Rh and Ir, derived from measurements, the mean absolute error was 0.33 eV (29% of the mean size) in rev-vdW-DF2, 0.49 (43%) in r²SCAN+rVV10, 0.33 (29%) in optB88-vdW and 0.29 (25%) in RPBE. In rev-vdW-DF2, all of them were too strong. RPBE's error is mostly that of NH₃ and two alkanes, which it binds too weakly or not at all. In rev-vdW-DF2, 7 differences between them of over 0.2 eV (0.61 on average) were 25% off, and 100% had the right sign. So rev-vdW-DF2 missed our pass mark (0.2 eV and 25%, with differences under 50% off and 85% right in sign). Trends between faces are barely tested. No measured case had a halogen, a precursor or a large ligand, or was on Mo or a compound."], "this_network": {"fragments": 53, "steps": {"with a saddle": 79, "with no saddle on their lowest proposed path": 1, "with an estimated top": 3, "dropped, since a fragment of theirs falls apart by itself": 1}, "layers": 12}, "how_steps_are_given": "Each functional's list is the reaction energy and the barrier (electronic, in eV), and log10 of the rate constant per second at 200, 300 and 400 °C. All are for the bare face, and count from reactants that lie apart, so crowding changes them. A rate is the constant times each reactant's coverage, and a landing's is for one site at its dose's pressure. The bonds and the prefactor are rev-vdW-DF2's, and the prefactor goes with the electronic barrier at 300 °C. The lists of fastest steps rank only scissions, chosen transfers and desorption, and not additions or most other reverse steps, which may be faster.", "cycle": {"simulation": "rev-vdW-DF2's at 475 °C", "outcome": "self-limited growth, with solid C favoured", "its last cycle's balance for each Ti atom, to two figures, without traces but with side reactions, which an endless supply of gas can make huge": "1.2 Ti(CH3)Cl3(g) + 1.7 Si2H6(g) → TiSi2(s) + 0.14 TiCl3(g) + 1.5 SiCl2(g) + 0.59 C2H2(g) + 6.4 H2(g)", "route": "One closed route along that cycle's net flows, for one unit of TiSi2. Others run beside it, so its net reaction needn't be the balance.", "net": {"reaction": "Ti(CH3)Cl3(g) + 7/4 Si2H6(g) → TiSi2(s) + 3/2 SiCl2(g) + 1/2 C2H2(g) + 25/4 H2(g)", "electronic energy, and free energy at 200, 300 and 400 °C with each gas at 1 bar, in eV": {"rev-vdW-DF2": [2.61, -0.7, -1.3, -1.91], "r²SCAN+rVV10": [3.49, 0.17, -0.43, -1.03], "optB88-vdW": [3.09, -0.23, -0.82, -1.43], "RPBE": [3.19, -0.12, -0.72, -1.33]}, "agreement": "The functionals agree on the sign at 300 °C, where they differ by up to 0.87 eV, or 106% of its mean size.", "by_other_methods": {"about": "Enthalpy at 298 K, partly from measurement. The gases and the solid's free atoms are in each method, in Gaussians, with rev-vdW-DF2's vibrations. The atoms condense by their elements' measured enthalpies of sublimation (CRC Handbook, 2000), and a compound forms from its elements in rev-vdW-DF2. It has no spin–orbit coupling, whose lowering of a heavy atom would put deposition further downhill. No rate or simulation uses it. Against the tabulated enthalpies of 12 reductions of gaseous halides and oxides by H₂, the mean absolute error was 0.46 eV (20% of the mean size) in ωB97M-V, 0.55 (23%) in ωB97M(2) and 0.35 (15%) in CCSD(T). So ωB97M-V missed our pass mark (0.5 eV and 15%). On the 26 reactions by which the slabs' methods were checked, the mean absolute error was 0.72 eV (21% of the mean size) in ωB97M-V, 0.85 (25%) in ωB97M(2) and 0.32 (9.4%) in CCSD(T). On the 3 that burn ligands, the mean absolute error was 1.68 eV (2.7% of the mean size) in ωB97M-V, 1.68 (2.7%) in ωB97M(2) and 0.32 (2.1%) in CCSD(T) (on the 1 that gave a value). No scored case had Rh or Ir.", "enthalpy_at_25_°C_eV": {"CCSD(T)": 1.99, "ωB97M-V": 1.61, "ωB97M(2)": 1.97}}}, "doses": [{"dose": "Ti(CH3)Cl3", "sum": "Ti(CH3)Cl3(g) + 7/2 Si* → TiSi2(s) + 3/2 SiCl2(g) + 3/2 H2(g) + 1/2 C2*", "steps": [{"step": "Ti(CH3)Cl3(g) → Ti(CH3)Cl3*", "rev-vdW-DF2": [-0.45, 0.0, 3.8, 3.8, 3.7], "r²SCAN+rVV10": [-0.47, 0.0, 3.8, 3.8, 3.7], "optB88-vdW": [-0.57, 0.0, 3.8, 3.8, 3.7], "RPBE": [0.28, 0.28, -3.0, -2.2, -1.6]}, {"step": "Ti(CH3)Cl3* → Ti(CH3)Cl2* + Cl*", "note": "Its top is the highest of several saddles.", "rev-vdW-DF2": [-1.47, 0.13, 10.9, 11.1, 11.3], "r²SCAN+rVV10": [-1.61, 0.14, 10.8, 11.0, 11.2], "optB88-vdW": [-1.28, 0.14, 10.8, 11.0, 11.2], "RPBE": [-0.46, 0.36, 8.4, 9.1, 9.5], "bonds_at_the_saddle": "Ti–Cl 2.25 Å", "log10_prefactor": 12.2}, {"step": "Ti(CH3)Cl2* → TiCl2* + CH3*", "rev-vdW-DF2": [-0.71, 0.25, 10.7, 11.1, 11.4], "r²SCAN+rVV10": [-0.74, 0.27, 10.4, 10.9, 11.2], "optB88-vdW": [-0.63, 0.23, 10.8, 11.2, 11.5], "RPBE": [-0.91, 0.0, 13.0, 13.1, 13.1], "bonds_at_the_saddle": "Ti–C 3.02 Å", "log10_prefactor": 13.3}, {"step": "TiCl2* → TiCl* + Cl*", "rev-vdW-DF2": [-0.32, 0.29, 9.6, 10.2, 10.5], "r²SCAN+rVV10": [-0.4, 0.14, 11.2, 11.5, 11.7], "optB88-vdW": [-0.3, 0.27, 9.9, 10.4, 10.7], "RPBE": [-0.35, 0.02, 12.5, 12.6, 12.6], "bonds_at_the_saddle": "Ti–Cl 3.16 Å", "log10_prefactor": 12.7}, {"step": "TiCl* → Ti* + Cl*", "rev-vdW-DF2": [0.67, 1.21, -0.9, 1.4, 2.9], "r²SCAN+rVV10": [0.66, 1.35, -2.4, 0.1, 1.9], "optB88-vdW": [0.74, 1.2, -0.8, 1.4, 3.0], "RPBE": [0.89, 1.53, -4.3, -1.5, 0.5], "bonds_at_the_saddle": "Ti–Cl 2.95 Å", "log10_prefactor": 12.0}, {"step": "CH3* → CH2* + H*", "rev-vdW-DF2": [0.42, 0.92, 4.4, 5.9, 6.9], "r²SCAN+rVV10": [0.42, 1.0, 3.5, 5.1, 6.3], "optB88-vdW": [0.41, 0.94, 4.1, 5.7, 6.7], "RPBE": [0.51, 1.01, 3.4, 5.1, 6.2], "bonds_at_the_saddle": "C–H 1.79 Å", "log10_prefactor": 13.9}, {"step": "CH2* → CH* + H*", "rev-vdW-DF2": [-0.33, 0.75, 6.2, 7.3, 8.2], "r²SCAN+rVV10": [-0.45, 0.84, 5.2, 6.6, 7.5], "optB88-vdW": [-0.29, 0.82, 5.4, 6.8, 7.7], "RPBE": [-0.23, 0.87, 4.9, 6.3, 7.3], "bonds_at_the_saddle": "C–H 1.64 Å", "log10_prefactor": 14.0}, {"step": "Cl* + Si* → SiCl*", "times": "3/2", "rev-vdW-DF2": [0.18, 0.89, 3.2, 4.9, 6.0], "r²SCAN+rVV10": [0.22, 1.03, 1.7, 3.6, 4.9], "optB88-vdW": [0.23, 0.97, 2.3, 4.1, 5.4], "RPBE": [-0.05, 0.72, 5.0, 6.3, 7.2], "bonds_at_the_saddle": "Si–Cl 2.57 Å", "log10_prefactor": 12.7}, {"step": "SiCl* + Cl* → SiCl2*", "times": "3/2", "rev-vdW-DF2": [0.72, 1.12, 0.7, 2.8, 4.3], "r²SCAN+rVV10": [0.73, 1.32, -1.5, 1.0, 2.7], "optB88-vdW": [0.6, 1.06, 1.4, 3.3, 4.7], "RPBE": [0.56, 1.22, -0.4, 1.9, 3.5], "bonds_at_the_saddle": "Si–Cl 2.38 Å", "log10_prefactor": 12.6}, {"step": "SiCl2* → SiCl2(g)", "times": "3/2", "rev-vdW-DF2": [2.13, 2.13, -4.8, -1.1, 1.5], "r²SCAN+rVV10": [2.53, 2.53, -9.1, -4.6, -1.5], "optB88-vdW": [2.08, 2.08, -4.3, -0.7, 1.9], "RPBE": [1.49, 1.49, 2.0, 4.5, 6.3], "log10_prefactor": 17.6}, {"step": "Ti* → Ti(s)", "reaction_energy_eV": {"rev-vdW-DF2": 0.47, "r²SCAN+rVV10": 0.6, "optB88-vdW": 0.43, "RPBE": 0.49}}, {"step": "1/2 Ti(s) + Si* → 1/2 TiSi2(s)", "times": "2", "reaction_energy_eV": {"rev-vdW-DF2": -0.81, "r²SCAN+rVV10": -0.82, "optB88-vdW": -0.71, "RPBE": -0.78}}, {"step": "2 H* → H2*", "times": "3/2", "note": "Its top is the highest of several saddles.", "rev-vdW-DF2": [0.77, 0.95, 3.6, 5.5, 6.8], "r²SCAN+rVV10": [0.99, 1.16, 1.5, 3.7, 5.3], "optB88-vdW": [0.72, 0.92, 4.0, 5.9, 7.1], "RPBE": [0.57, 0.84, 4.9, 6.5, 7.7], "bonds_at_the_saddle": "H–H 0.77 Å", "log10_prefactor": 13.9}, {"step": "H2* → H2(g)", "times": "3/2", "rev-vdW-DF2": [0.05, 0.05, 11.1, 11.0, 11.0], "r²SCAN+rVV10": [0.04, 0.04, 11.2, 11.1, 11.0], "optB88-vdW": [0.06, 0.06, 11.0, 10.9, 10.9], "RPBE": [-0.01, 0.0, 11.7, 11.5, 11.4], "log10_prefactor": 11.5}, {"step": "CHC* → C2* + H*", "rev-vdW-DF2": [0.37, 1.25, 1.1, 3.2, 4.7], "r²SCAN+rVV10": [0.26, 1.29, 0.8, 2.9, 4.5], "optB88-vdW": [0.4, 1.29, 0.8, 2.9, 4.5], "RPBE": [0.35, 1.34, 0.1, 2.4, 4.0], "bonds_at_the_saddle": "C–H 1.50 Å", "log10_prefactor": 14.2}, {"step": "C2* → 2 C*", "times": "1/2", "rev-vdW-DF2": [-0.84, 0.88, 4.4, 6.0, 7.1], "r²SCAN+rVV10": [-0.97, 0.98, 3.3, 5.1, 6.4], "optB88-vdW": [-0.97, 0.83, 4.9, 6.4, 7.5], "RPBE": [-0.67, 1.02, 2.9, 4.7, 6.0], "bonds_at_the_saddle": "C–C 1.94 Å", "log10_prefactor": 13.7}, {"step": "CH* + C* → CHC*", "rev-vdW-DF2": [0.67, 1.46, -2.6, 0.1, 2.0], "r²SCAN+rVV10": [0.9, 1.62, -4.4, -1.4, 0.7], "optB88-vdW": [0.71, 1.52, -3.3, -0.5, 1.5], "RPBE": [0.62, 1.4, -2.0, 0.6, 2.4], "bonds_at_the_saddle": "C–C 1.98 Å", "log10_prefactor": 12.9}]}, {"dose": "Si2H6", "sum": "7/4 Si2H6(g) + 1/2 C2* → 1/2 C2H2(g) + 19/4 H2(g) + 7/2 Si*", "steps": [{"step": "Si2H6(g) → Si2H6*", "times": "7/4", "rev-vdW-DF2": [-0.37, 0.0, 5.0, 5.0, 4.8], "r²SCAN+rVV10": [-0.34, 0.0, 5.0, 4.9, 4.6], "optB88-vdW": [-0.39, 0.0, 5.0, 5.0, 4.9], "RPBE": [0.39, 0.39, -2.4, -1.5, -0.8]}, {"step": "Si2H6* → SiH3SiH2* + H*", "times": "7/4", "rev-vdW-DF2": [-1.21, 0.08, 12.4, 12.4, 12.5], "r²SCAN+rVV10": [-1.38, 0.04, 12.8, 12.7, 12.7], "optB88-vdW": [-1.03, 0.14, 11.7, 11.9, 12.0], "RPBE": [-0.91, 0.13, 11.9, 12.0, 12.1], "bonds_at_the_saddle": "Si–H 1.81 Å", "log10_prefactor": 13.1}, {"step": "SiH3SiH2* → SiH2* + SiH3*", "times": "7/4", "rev-vdW-DF2": [-0.47, 0.45, 8.5, 9.3, 9.8], "r²SCAN+rVV10": [-0.65, 0.5, 7.9, 8.8, 9.4], "optB88-vdW": [-0.47, 0.59, 7.0, 8.1, 8.8], "RPBE": [-0.43, 0.47, 8.3, 9.1, 9.7], "bonds_at_the_saddle": "Si–Si 2.65 Å", "log10_prefactor": 13.2}, {"step": "SiH3* → SiH2* + H*", "times": "7/4", "rev-vdW-DF2": [-0.03, 0.55, 7.9, 8.8, 9.4], "r²SCAN+rVV10": [-0.17, 0.63, 7.0, 8.1, 8.9], "optB88-vdW": [0.05, 0.58, 7.6, 8.6, 9.2], "RPBE": [0.04, 0.59, 7.4, 8.4, 9.1], "bonds_at_the_saddle": "Si–H 2.31 Å", "log10_prefactor": 13.6}, {"step": "SiH2* → SiH* + H*", "times": "7/2", "rev-vdW-DF2": [-0.49, 0.2, 11.7, 12.0, 12.3], "r²SCAN+rVV10": [-0.51, 0.33, 10.4, 10.9, 11.3], "optB88-vdW": [-0.42, 0.29, 10.8, 11.3, 11.6], "RPBE": [-0.53, 0.17, 12.0, 12.3, 12.5], "bonds_at_the_saddle": "Si–H 2.15 Å", "log10_prefactor": 13.8}, {"step": "SiH* → Si* + H*", "times": "7/2", "rev-vdW-DF2": [0.02, 0.42, 8.8, 9.5, 10.0], "r²SCAN+rVV10": [-0.03, 0.46, 8.4, 9.2, 9.7], "optB88-vdW": [-0.03, 0.39, 9.2, 9.8, 10.2], "RPBE": [0.08, 0.49, 8.1, 8.9, 9.5], "bonds_at_the_saddle": "Si–H 2.14 Å", "log10_prefactor": 13.2}, {"step": "C2* + H* → CHC*", "times": "1/2", "rev-vdW-DF2": [-0.37, 0.89, 4.1, 5.8, 6.9], "r²SCAN+rVV10": [-0.26, 1.03, 2.7, 4.5, 5.9], "optB88-vdW": [-0.4, 0.88, 4.2, 5.8, 6.9], "RPBE": [-0.35, 0.99, 3.0, 4.9, 6.1], "bonds_at_the_saddle": "C–H 1.50 Å", "log10_prefactor": 13.6}, {"step": "CHC* + H* → C2H2*", "times": "1/2", "rev-vdW-DF2": [-0.1, 0.41, 8.8, 9.5, 10.0], "r²SCAN+rVV10": [-0.15, 0.45, 8.3, 9.1, 9.7], "optB88-vdW": [-0.12, 0.44, 8.4, 9.2, 9.7], "RPBE": [-0.25, 0.41, 8.7, 9.5, 10.0], "bonds_at_the_saddle": "C–H 1.56 Å", "log10_prefactor": 13.1}, {"step": "C2H2* → C2H2(g)", "times": "1/2", "rev-vdW-DF2": [2.42, 2.42, -7.8, -3.4, -0.4], "r²SCAN+rVV10": [2.62, 2.62, -9.9, -5.2, -1.9], "optB88-vdW": [2.34, 2.34, -6.9, -2.7, 0.2], "RPBE": [1.76, 1.76, -0.8, 2.3, 4.5], "log10_prefactor": 17.8}, {"step": "2 H* → H2*", "times": "19/4", "values": "as above"}, {"step": "H2* → H2(g)", "times": "19/4", "values": "as above"}]}]}, "competing_reactions": {"fastest_steps_of_each_reactant_and_ligand": {"Ti(CH3)Cl3*": [{"step": "Ti(CH3)Cl3* → Ti(CH3)Cl3(g)", "rev-vdW-DF2": [0.45, 0.45, 12.1, 12.7, 13.1], "r²SCAN+rVV10": [0.47, 0.47, 11.8, 12.4, 12.9], "optB88-vdW": [0.57, 0.57, 10.7, 11.6, 12.1], "RPBE": [-0.28, 0.0, 13.0, 13.1, 13.1], "log10_prefactor": 16.6}, {"step": "Ti(CH3)Cl3* → Ti(CH3)Cl2* + Cl*", "values": "as above"}, {"step": "Ti(CH3)Cl3* + H* → TiCl3* + CH4*", "note": "Its top is the highest of several saddles.", "rev-vdW-DF2": [-1.47, 0.21, 9.1, 9.5, 9.7], "r²SCAN+rVV10": [-1.43, 0.3, 8.1, 8.6, 9.0], "optB88-vdW": [-1.42, 0.41, 6.9, 7.7, 8.2], "RPBE": [-0.85, 0.93, 1.4, 3.1, 4.3], "bonds_at_the_saddle": "Ti–C 2.21 Å, C–H 1.55 Å", "log10_prefactor": 11.3}], "Si2H6*": [{"step": "Si2H6* → Si2H6(g)", "rev-vdW-DF2": [0.37, 0.37, 12.3, 12.9, 13.1], "r²SCAN+rVV10": [0.34, 0.34, 12.7, 13.1, 13.1], "optB88-vdW": [0.39, 0.39, 12.2, 12.8, 13.1], "RPBE": [-0.39, 0.0, 13.0, 13.1, 13.1], "log10_prefactor": 16.2}, {"step": "Si2H6* → SiH3SiH2* + H*", "values": "as above"}, {"step": "Si2H6* → 2 SiH3*", "note": "Its top isn't a converged saddle, but is held where a learned potential's was. In DFT further bonds parted beyond its top.", "rev-vdW-DF2": [-1.65, 0.16, 10.6, 10.8, 11.1], "r²SCAN+rVV10": [-1.87, 0.18, 10.4, 10.7, 10.9], "optB88-vdW": [-1.55, 0.17, 10.5, 10.8, 11.0], "RPBE": [-1.39, 0.16, 10.6, 10.9, 11.1], "log10_prefactor": 12.3}], "CH3*": [{"step": "CH3* → CH2* + H*", "values": "as above"}, {"step": "CH3* → CH3(g)", "rev-vdW-DF2": [2.7, 2.7, -11.0, -6.2, -2.9], "r²SCAN+rVV10": [2.68, 2.68, -10.7, -6.0, -2.7], "optB88-vdW": [2.64, 2.64, -10.3, -5.7, -2.4], "RPBE": [2.16, 2.16, -5.2, -1.4, 1.2], "log10_prefactor": 17.6}]}, "the_precursor_alone": {"about": "One dose and purge of the precursor on the clean face at 400 °C, in rev-vdW-DF2's simulation.", "gases_given_off_less_taken_up_per_nm2": {"H2(g)": 6.2, "Ti(CH3)Cl3(g)": -4.1, "TiCl4(g)": 3.0, "TiCl3(g)": 0.13, "SiCl2(g)": 0.0065, "HCl(g)": 0.0057}, "left_on_each_nm2": {"Si*": 3.8, "C*": 3.5, "C2*": 0.3}, "one_of_its_routes": "1/4 TiSi2(s) + Ti(CH3)Cl3(g) → 1/2 TiSi(s) + 3/4 TiCl4(g) + 3/2 H2(g) + C*", "steps": [{"step": "Ti(CH3)Cl3(g) → Ti(CH3)Cl3*", "values": "as above"}, {"step": "Ti(CH3)Cl3* → Ti(CH3)Cl2* + Cl*", "values": "as above"}, {"step": "Ti(CH3)Cl2* → TiCl2* + CH3*", "values": "as above"}, {"step": "TiCl2* → TiCl* + Cl*", "times": "1/4", "values": "as above"}, {"step": "TiCl* → Ti* + Cl*", "times": "1/4", "values": "as above"}, {"step": "TiCl2* + Cl* → TiCl3*", "times": "3/4", "rev-vdW-DF2": [0.18, 0.63, 5.9, 7.1, 7.9], "r²SCAN+rVV10": [0.18, 0.71, 5.0, 6.3, 7.3], "optB88-vdW": [0.02, 0.45, 7.8, 8.6, 9.2], "RPBE": [0.4, 0.49, 7.4, 8.3, 9.0], "bonds_at_the_saddle": "Ti–Cl 3.35 Å", "log10_prefactor": 12.6}, {"step": "TiCl3* + Cl* → TiCl4*", "times": "3/4", "rev-vdW-DF2": [1.39, 1.39, -0.5, 2.0, 3.7], "r²SCAN+rVV10": [1.55, 1.55, -1.8, 0.9, 2.8], "optB88-vdW": [1.29, 1.31, -0.1, 2.3, 4.0], "RPBE": [0.34, 0.88, 4.5, 6.1, 7.2], "bonds_at_the_saddle": "Ti–Cl 2.37 Å", "log10_prefactor": 14.3}, {"step": "TiCl4* → TiCl4(g)", "times": "3/4", "rev-vdW-DF2": [0.44, 0.44, 11.6, 12.2, 12.6], "r²SCAN+rVV10": [0.45, 0.45, 11.5, 12.1, 12.5], "optB88-vdW": [0.56, 0.56, 10.3, 11.2, 11.7], "RPBE": [-0.24, 0.0, 13.0, 13.1, 13.1], "log10_prefactor": 16.1}, {"step": "CH3* → CH2* + H*", "values": "as above"}, {"step": "CH2* → CH* + H*", "values": "as above"}, {"step": "CH* → C* + H*", "rev-vdW-DF2": [0.19, 1.5, -1.5, 1.1, 2.9], "r²SCAN+rVV10": [0.19, 1.67, -3.3, -0.5, 1.6], "optB88-vdW": [0.15, 1.51, -1.6, 1.0, 2.8], "RPBE": [0.3, 1.57, -2.3, 0.4, 2.3], "bonds_at_the_saddle": "C–H 1.61 Å", "log10_prefactor": 14.2}, {"step": "2 H* → H2*", "times": "3/2", "values": "as above"}, {"step": "H2* → H2(g)", "times": "3/2", "values": "as above"}, {"step": "Ti* → Ti(s)", "times": "1/4", "values": "as above"}, {"step": "TiSi2(s) → TiSi(s) + Si*", "times": "1/2", "reaction_energy_eV": {"rev-vdW-DF2": 0.1, "r²SCAN+rVV10": 0.0, "optB88-vdW": -0.03, "RPBE": 0.07}}, {"step": "1/2 Ti(s) + Si* → 1/2 TiSi2(s)", "times": "1/2", "values": "as above"}]}, "by_thermodynamics": {"about": "Each reactant's most favourable overall reaction by itself or with the film, whatever its rate, among the calculated solids and this network's gases, by rev-vdW-DF2's free energy at 300 °C.", "Ti(CH3)Cl3": {"reaction": "1/4 TiSi2(s) + Ti(CH3)Cl3(g) → 1/2 SiC(s) + 1/2 TiC(s) + 3/4 TiCl4(g) + 3/2 H2(g)", "electronic energy, and free energy at 200, 300 and 400 °C with each gas at 1 bar, in eV": {"rev-vdW-DF2": [-0.47, -1.2, -1.3, -1.4], "r²SCAN+rVV10": [-0.39, -1.12, -1.22, -1.32], "optB88-vdW": [-0.52, -1.25, -1.35, -1.45], "RPBE": [0.02, -0.71, -0.81, -0.91]}, "agreement": "The functionals agree on the sign at 300 °C, where they differ by up to 0.54 eV, or 46% of its mean size."}, "Si2H6": {"reaction": "Si2H6(g) → 2 Si(s) + 3 H2(g)", "electronic energy, and free energy at 200, 300 and 400 °C with each gas at 1 bar, in eV": {"rev-vdW-DF2": [-0.58, -1.56, -1.74, -1.92], "r²SCAN+rVV10": [-0.48, -1.46, -1.64, -1.82], "optB88-vdW": [-0.52, -1.49, -1.67, -1.86], "RPBE": [-0.12, -1.1, -1.28, -1.46]}, "agreement": "The functionals agree on the sign at 300 °C, where they differ by up to 0.46 eV, or 29% of its mean size."}}, "decomposition_in_the_gas": {"method": "Single points in Gaussian bases in our DFT code, on PBE0-D3(BJ) structures, for the single steps that a search with the learned potential OrbMol-v2 found likeliest. Saddles have transition-state theory's rates, and bonds that break without one a ceiling, from rejoining at every collision. The rates are for 10 Pa of the vapour in 100 Pa of N2, and are forward ones alone, so less is lost where the products rejoin. Surfaces, chains and routes of several steps aren't counted, and can be far faster. Against 5 measured rates of silanes' and aluminium alkyls' eliminations at high pressure, the rates were off by a mean factor of 18.1 in ωB97M-V, 19.8 in PBE0-D3(BJ) and 86.0 in r²SCAN-D4. As free-energy barriers, in ωB97M-V, 8 differences between them of over 0.2 eV (0.68 on average) were 29% off, and 100% had the right sign. So ωB97M-V missed our pass mark (tenfold, with differences under 50% off and 85% right in sign). No transition metal's rate was checked, nor the slowing at low pressure. These rates aren't in the simulation.", "Ti(CH3)Cl3": {"fastest_at_400_°C": "Ti(CH3)Cl3 → TiCl3 + CH3", "log10 of a ceiling on the calculated channels' forward rate per second at 200, 300 and 400 °C": {"ωB97M-V": [-5.4, -1.9, 0.3], "PBE0-D3(BJ)": [-5.9, -2.3, 0.0], "r²SCAN-D4": [-7.2, -3.2, -0.7], "ωB97M(2)": [-7.0, -3.1, -0.6], "CCSD(T)": [-7.2, -3.2, -0.7]}}, "Si2H6": {"fastest_at_400_°C": "Si2H6 → SiH4 + SiH2", "doubts": ["Some of these results are doubtful; see the notes after them."], "log10 of the calculated channels' forward rate per second at 200, 300 and 400 °C": {"ωB97M-V": [-7.6, -3.8, -1.2], "PBE0-D3(BJ)": [-9.8, -5.4, -2.5], "r²SCAN-D4": [-9.9, -5.5, -2.6], "ωB97M(2)": [-8.0, -4.1, -1.5], "CCSD(T)": [-8.0, -4.1, -1.5]}, "notes_on_the_results": {"doubts": ["This molecule is one of the check's. At 327 °C and high pressure, ωB97M-V's rate for single molecules is 25 times too fast."]}}}}, "simulated_growth": {"about": "Simulated every 25 °C. Growth is the metal's atoms a nm² in the last cycle, and counts from 0.15. It's unlimited, as in chemical vapour deposition, if it's over 30 or if a dose of the precursor by itself still deposits over a quarter as much after 200 to 1,900 s of it, on the shared steps, which lack any traps or routes that this cycle's add. That deposit may then still be changing, by tenfold or more. What one reactant deposits otherwise is named at about that share, and etching is a net loss of the metal. Such rates assume an endless supply of gas. Self-limited growth needn't be saturated, since the cycle may clear the residues that stop a reactant by itself. A window is where growth is self-limited, the metal's share of the deposit is within 9 at.% of the film's, the precursor doesn't go on depositing with its residues, and no foreign solid is named. One is named only if it's favoured at the end of every dose (in unlimited growth, of the precursor's), among the elements and the incomplete set of compounds, nearly all binary, that were calculated. The face also has to hold over one atom a nm² of each of its foreign elements, even if only in whole ligands, so a solid may be favoured within a window too. Of several, the one that gains most for each of its atoms is named, though another may be more stable. Here the precursor by itself gets up to 2,900 s, which end in up to 600 doses of 2 s. All four functionals put every checked deposition from a halide, a carbonyl or RuO4 too far uphill, by about half of its enthalpy's mean size, so a lack of growth, or etching, may be false even where they agree.", "doubt": "The precursor's carbon has no sink in the model's main runs, so any that stays shuts the face, and limits the growth by assumption. A lack of deposition by the precursor alone, or a window's upper end, is therefore no sign that it's stable. In the other limit, if its carbon can also become graphite with no barrier, which may be too easy, the precursor alone first goes on depositing at 200 °C in rev-vdW-DF2. Only bare C atoms and chains become graphite, so any other fragments can jam the face, and delay that by over 100 K. In optB88-vdW the equations couldn't be integrated at some temperatures up to 400 °C, which count as giving no growth. Near or below the simulated amounts of CHC*, DFT's layers rebuild the face or react, so their saturation is unsure, and a real face may go on reacting.", "rev-vdW-DF2": {"outcomes": {"50 °C": "no growth of TiSi2, with solid SiC favoured", "75 to 450 °C": "no growth of TiSi2, with solid C favoured", "475 to 650 °C": "self-limited growth, with solid C favoured"}, "°C": [100, 150, 200, 250, 300, 350, 400], "Ti in a cycle": [0, 0.0051, 0, 0, 0, 0, 0], "Si in a cycle": [0, 0.01, 0, 0, 0, 0, 0.0084], "Ti from the precursor alone, with no sink for its carbon": [0, 0, 0, 0, 0, 0, 0], "Ti from the precursor alone, if its residues can form solids, and its carbon graphite, with no barrier": [0, 0, 0.21, null, 1.2, 1.6, 1.6], "still_changing_in_the_last_cycle": "125 to 175 and 400 to 425 °C", "C left in broken ligands by its first dose": [1.4, 1.8, 2.2, 2.9, 3.4, 3.8, 4.1], "at_400_°C_where_the_cycles_give_no_growth": {"left_on_each_nm2": {"Si*": 15, "C2*": 5.1, "C*": 0.82}, "most_limiting_step": "SiCl* + Cl* → SiCl2*, in the dose and purge of Ti(CH3)Cl3. Its barrier on the bare face is 1.12 eV. Made ten times faster both ways, it raises the growth a few cycles later from 0.0039 to 0.016, the most of 3 tried that pile up no residue. Over the last 20 of 200 more cycles the mean growth is 0.04 with that haste, and 0.0018 without."}}, "r²SCAN+rVV10": {"outcomes": {"50 to 150 °C": "no growth of TiSi2, with solid SiC favoured", "175 to 200 °C": "no growth of TiSi2, with solid C favoured", "225 to 525 °C": "no growth of TiSi2, with solid SiC favoured", "550 to 575 °C": "no growth of TiSi2, with solid C favoured", "600 to 650 °C": "self-limited growth, with solid C favoured"}, "°C": [100, 150, 200, 250, 300, 350, 400], "Ti in a cycle": [0, 0.0056, 0.0051, 0, 0, 0, 0], "Si in a cycle": [0, 0.011, 0.01, 0, 0, 0, 0], "Ti from the precursor alone, with no sink for its carbon": [0, 0, 0, 0, 0, 0, 0], "Ti from the precursor alone, if its residues can form solids, and its carbon graphite, with no barrier": [0, 0, 0, 0.16, 0.6, 0.83, 1.1], "still_changing_in_the_last_cycle": "175 to 200 and 525 to 550 °C", "C left in broken ligands by its first dose": [1.3, 1.4, 1.7, 2.2, 2.7, 3.2, 3.7], "at_400_°C_where_the_cycles_give_no_growth": {"left_on_each_nm2": {"Si*": 15, "C2*": 6.1, "C*": 0.51}, "most_limiting_step": "None was found within a few cycles, but making C2H2* → C2H2(g) ten times faster both ways helps later. Over the last 20 of 200 more cycles the mean growth is 0.00082 with that haste, and 0.00012 without. No other step was followed so long."}}, "optB88-vdW": {"outcomes": {"50 to 75 °C": "no growth of TiSi2, with solid SiC favoured", "100 to 200 °C": "no growth of TiSi2, with solid C favoured", "225 °C": "the equations couldn't be integrated", "250 to 500 °C": "no growth of TiSi2, with solid C favoured", "525 to 650 °C": "self-limited growth, with solid C favoured"}, "°C": [100, 150, 200, 250, 300, 350, 400], "Ti in a cycle": [0, 0, 0, 0, 0, 0, 0], "Si in a cycle": [0.0066, 0.0069, 0.0054, 0.0065, 0.0068, 0.0066, 0.0089], "Ti from the precursor alone, with no sink for its carbon": [0, 0, 0, 0, 0, 0, 0], "Ti from the precursor alone, if its residues can form solids, and its carbon graphite, with no barrier": [0, 0, 0.28, 1.7, 7.5, 21, 19], "still_changing_in_the_last_cycle": "125 to 175 °C", "C left in broken ligands by its first dose": [2.7, 3.1, 3.3, 3.9, 4.1, 4.3, 4.5], "at_400_°C_where_the_cycles_give_no_growth": {"left_on_each_nm2": {"Si*": 15, "C2*": 2.9, "C*": 2.0}, "most_limiting_step": "SiCl* + Cl* → SiCl2*, in the dose and purge of Ti(CH3)Cl3. Its barrier on the bare face is 1.06 eV. Made ten times faster both ways, it raises the growth a few cycles later from 0.0042 to 0.015, the most of 3 tried that pile up no residue. Over the last 20 of 200 more cycles the mean growth is 0.031 with that haste, and 0.0027 without."}}, "RPBE": {"outcomes": {"50 to 650 °C": "no growth of TiSi2"}, "°C": [100, 150, 200, 250, 300, 350, 400], "Ti in a cycle": [0, 0, 0, 0, 0, 0, 0], "Si in a cycle": [0, 0, 0, 0, 0.0071, 0.02, 0], "Ti from the precursor alone, with no sink for its carbon": [0, 0, 0, 0, 0, 0, 0], "Ti from the precursor alone, if its residues can form solids, and its carbon graphite, with no barrier": [0, 0, 0, 0, 0, 0, 0], "still_changing_in_the_last_cycle": "375 to 400 and 525 °C", "C left in broken ligands by its first dose": [0, 0, 0, 0, 0, 0, 0], "at_400_°C_where_the_cycles_give_no_growth": {"left_on_each_nm2": {"Si*": 4.4}, "most_limiting_step": "SiCl* + Cl* → SiCl2*, in the dose and purge of Si2H6. Its barrier on the bare face is 1.22 eV. Made ten times faster both ways, it raises the growth a few cycles later from 2.7e-05 to 0.00011, the most of 18 tried that pile up no residue. Over the last 20 of 200 more cycles the mean growth is 0.00015 with that haste, and 7.1e-05 without."}}, "rev-vdW-DF2, if every adsorbate crowds every other": {"50 to 300 °C": "no growth of TiSi2", "325 to 650 °C": "no growth of TiSi2; the precursor by itself deposits more if its residues can form TiC"}, "rev-vdW-DF2, if a metal atom can join or leave the film with one halogen, as at a kink": {"50 °C": "no growth of TiSi2, with solid SiC favoured", "75 to 425 °C": "no growth of TiSi2, with solid C favoured", "450 to 650 °C": "self-limited growth, with solid C favoured"}}, "one_simulated_cycle": {"about": "Cycle 100 of rev-vdW-DF2's simulation at 475 °C, on each nm². Only the largest amounts are given.", "doses": [{"dose": "Ti(CH3)Cl3", "gases_given_off_less_taken_up": {"H2(g)": 0.27, "SiCl2(g)": 0.25, "Ti(CH3)Cl3(g)": -0.2, "C2H2(g)": 0.025, "TiCl3(g)": 0.024, "TiCl4(g)": 0.0054}, "left_after_its_purge": {"Si*": 14, "C2*": 3.1, "C*": 1.9}, "change_in_solids": {"TiSi2(s)": 0.17}}, {"dose": "Si2H6", "gases_given_off_less_taken_up": {"H2(g)": 0.81, "Si2H6(g)": -0.29, "C2H2(g)": 0.074}, "left_after_its_purge": {"Si*": 15, "C2*": 3.0, "C*": 1.9}, "change_in_solids": {}}]}, "simulated_window_up_to_400_°C": {"rev-vdW-DF2": "none", "r²SCAN+rVV10": "none", "optB88-vdW": "none", "RPBE": "none", "agreement": "No functional has one.", "rev-vdW-DF2, if every adsorbate crowds every other": "none", "rev-vdW-DF2, if a metal atom can join or leave the film with one halogen, as at a kink": "none"}}